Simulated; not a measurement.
{"formula": "La4ZnGa3", "space_group": "I4/mmm", "property": "orbital make-up of the electronic states", "method": {"name": "r²SCAN, with Löwdin's projections of the states", "program": "our DFT code", "known_error": "In our tests on 61 crystals, our DFT code and VASP agreed within 0.05 eV on a centre and 1 point on a share nine times in ten, but another choice of orbitals often changes a share by 10 to 60% of itself, and typically moves a centre by 0.1 eV, or by 0.3 for an early metal's d and 0.7 for a metal's p."}, "notes": ["Our DFT code projects the states on free atoms' orbitals, made orthogonal by Löwdin's method, and our own script averages over energy, so counts and shares are approximate.", "A shell's centre is the mean energy of the middle 80% of its filled states, over all its element's atoms, and its marks are the means around their 10% and 90% points. Its count includes its share of the bonds, so a formally empty shell has one too.", "In our tests against measurement (in arXiv:1505.05245 and arXiv:2007.11150), r²SCAN put the d states of Zn and Cd 1.6 to 3.2 eV too high.", "Energies are from the Fermi level, and states are counted down to −12 eV, or −17 for La 5d, Zn 3d, Ga 4s and Ga 4p. A shell may have gaps between its marks, so its centre is a mean and needn't be a level. Weight in a distant band can pull a mark far out, and the centre too.", "Densities of states are of both spins, and are converged to about 5%, except beside narrow peaks and in dips. Those at the Fermi level are averaged over about 0.1 eV, so beside a steep edge they take in its tail.", "The rest of the states lies in shells that aren't named, such as most elements' outer s, or in no orbital, as between the atoms. Most metals' empty p shells aren't projected on, so their neighbours' counts and shares take in part of that weight.", "The d shell of La is wide enough to take in part of the neighbours' states, so its weight in the filled states and at the Fermi level can be too high.", "The f shell of La is empty in the free atom, so its count is mixed in from other states, and its weight in the filled states and at the Fermi level depends much on the projection."], "values": {"filled_shells": {"La 5d": {"electrons_per_atom": 2.3, "centre_eV": -1.77, "lower_mark_eV": -5.5, "upper_mark_eV": -0.2}, "La 4f": {"electrons_per_atom": 0.2, "centre_eV": -0.9, "lower_mark_eV": -3.5, "upper_mark_eV": -0.1}, "Zn 3d": {"electrons_per_atom": 9.9, "centre_eV": -7.19, "lower_mark_eV": -7.2, "upper_mark_eV": -7.2}, "Ga 4s": {"electrons_per_atom": 1.2, "centre_eV": -5.8, "lower_mark_eV": -6.5, "upper_mark_eV": -4.2}, "Ga 4p": {"electrons_per_atom": 2.0, "centre_eV": -1.31, "lower_mark_eV": -3.2, "upper_mark_eV": -0.3}}, "states_at_the_fermi_level_per_eV_per_atom": 0.87, "mean_states_per_eV_per_atom_in_ranges_from_the_fermi_level": {"−1.5 to 0 eV": 0.84, "−0.3 to 0 eV": 1.04, "0 to 0.3 eV": 0.55, "0 to 1.5 eV": 0.99}, "shares_at_the_fermi_level_percent": {"La 5d": 63, "Ga 4p": 21, "La 4f": 6, "Ga 4s": 2, "the rest": 8}, "states_at_the_fermi_level_per_eV_per_atom_of_its_element": {"La 5d": 1.09, "La 4f": 0.11, "Zn 3d": 0.014, "Ga 4s": 0.036, "Ga 4p": 0.49}}, "structure": {"cell": {"a": 5.313, "c": 15.214}, "sites": [["La", "8g", 0, 0.5, 0.1251], ["Zn", "2a", 0, 0, 0], ["Ga", "2b", 0, 0, 0.5], ["Ga", "4e", 0, 0, 0.2478]], "relaxed_in": "r²SCAN", "starting_structure": "a calculated one from the Alexandria database"}, "ground_state": {"method": "r²SCAN", "program": "our DFT code", "energy_above_hull_meV_per_atom": 50, "magnetic_order": "none"}, "notes_on_the_results": {"notes": ["Within 1.5 eV of the Fermi level the density of states, per eV and atom and averaged over about 0.1 eV, is highest (2.05) at +1.05 eV. Within 1.5 eV of the Fermi level it is lowest (0.24) at +0.45 eV."]}, "run_times": {"this_property": ["Our DFT code, r²SCAN single point with density of states (8 atoms, 7×7×7 k-mesh, 13×13×13 k-mesh for the density of states): 19 s on 16 vCPUs (AMD EPYC)."]}}